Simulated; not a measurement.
{"capacitor": "A film of polar (Pca2₁) Hf₀.₅Zr₀.₅O₂ (001), 4 cation planes thick, at the polar bulk's lattice, between Ta-ended TaN(111) electrodes", "model": "It's a periodic stack at 0 K, which starts as one domain with abrupt, coherent interfaces, though the search may move their outermost anions. One slab of the electrode joins the film's top to the next image's bottom, which shorts the capacitor. The cell's area is 79.2 Å², each plane has 6 of the film's cations, and the electrodes are strained onto it. The alloy is one ordered arrangement, with the same composition in every layer, so its gap can differ from a random alloy's. Unless a change is named, the film starts stoichiometric, with each face ending in half of a plane of O, one for each outermost cation. Polarisation is counted from the cubic fluorite's, with every O kept between its two planes of cations.", "method": "Plane-wave PAW DFT in VASP 6.6.1 at 520 eV, with 2 irreducible k-points, Gaussian smearing of 0.15 eV and no spin. For each face the learned potential PET-MAD proposed structures, from a basin-hopping search of the registry and the outermost atoms' places, at one orientation of the electrode. Where it found several low ones, they were ranked by three DFT steps each, in a film of 6 cation planes whose middle was held as in the bulk. The whole stack's atoms and its third cell vector were then relaxed in r²SCAN+rVV10, with PET-MAD proposing the steps. Every other method is a single point on that structure. A barrier is the distance from the Fermi level to the film's band edge, extrapolated to its outermost cations along the straight line of the electrostatic potential at its middle's atoms, whose slope is the field. In a polar (001) fluorite that line is fitted with a tail from each face, which falls to 31% a plane, so its field is the one that the middle would have without the faces' distortions. r²SCAN+rVV10's edges are those of a crystal that repeats the film's middle, on a Γ-centred mesh and without spin–orbit coupling. Each other method's edges are those, moved by its difference from r²SCAN+rVV10 in the bulk. r²SCAN+rVV10, PBEsol, LDA and RPBE, whose gaps are too small, are each self-consistent in the whole stack. The values with HSE06's edges keep r²SCAN+rVV10's potential and Fermi level in the stack. The polarisation is the Berry phase of the crystal that repeats the middle, and the displacement field adds the electrons' response to the film's field, by PBEsol's optical permittivity. A layer's offset is null where it lacks a fifth or more of the bulk's anions. A contact is a pair within 1.2 times the sum of its covalent radii, and isn't a bond where anions lie between two metals.", "known_errors": "These ideal interfaces miss our marks against measured ones, which are rough, oxidised and full of defects. Our 52 barriers with HSE06's edges are a mean of 0.6 eV (28%) off, counting three that we couldn't calculate as wholly wrong, and their changes between electrodes 0.47 eV (94%), with 71% of signs right. In GaN the Fermi level always came out too near the valence band, by up to 1.2 eV. In our own tests, HSE06 in the whole stack differed from its edges alone by a mean of 0.15 eV, and by up to 0.7 (25%). An electrode twice as thick moved two stacks' barriers by up to 0.07 eV (3%), and Quantum ESPRESSO matched VASP's PBEsol barriers to a mean of 0.01 eV (under 1%). The barriers' changes on switching also miss our mark. Eight are a mean of 0.7 eV (130%) from measured ones, which is worse than guessing no change. SrRuO₃'s screening length on BaTiO₃ is 2.1 and 3.4 times two measured ones. An electrode twice as thick moved two stacks' changes by 0.05 eV (14 and 10%). Faces of nearly the same energy can have very different barriers, and the search can miss a lower one. Between HfO₂, Hf₀.₅Zr₀.₅O₂ and ZrO₂ on one electrode, beyond the usual shift between those films, 30% of the barriers differed by over 0.25 eV (14% of their mean), and the worst by 2.5 eV, which can reverse the change on switching. So such a difference may come from the face that was found, and not from the film or electrode.", "numerical_checks": "The relaxation took 17 DFT points, and left a largest force of 0.017 eV/Å. A single point with spin kept some moments, but changed the energy by under 0.005 eV a cell, which is too little to tell whether the stack is magnetic.", "doubts": ["Some of these results are doubtful; see the notes after them."], "the_film's_bulk": {"lattice": "stress-free", "atoms_in_its_cell": 12, "that_cell's_r²SCAN+rVV10_edges_A": [5.245, 5.035, 5.057], "angles_deg": [90.0, 90.0, 90.0], "gaps_eV": {"r²SCAN+rVV10": 4.59, "PBEsol": 4.03, "LDA": 3.97, "RPBE": 4.14, "TASK": 5.33, "HSE06": 5.75}, "the_polar_phase's_r²SCAN+rVV10_polarisation_across_the_film_uC_per_cm2": 54.7, "its_PBEsol_optical_permittivity": 5.22}, "the_electrodes": {"crystal": "rock-salt TaN", "face": "Ta-ended TaN(111)", "r²SCAN+rVV10_bulk_a_b_c_A": [4.387, 4.387, 4.387], "principal_strains_to_fit_the_film_percent": [-2.4, -2.6], "atomic_planes": 7, "atoms_in_its_first_plane": {"Ta": 10}}, "polarised_upwards": {"outcome": "It stays polar, with 126% of the bulk's polarisation across its middle.", "between_the_outermost_cation_planes_A": 7.47, "r²SCAN+rVV10_in_the_middle": {"upward_polarisation_of_its_structure_at_no_field_uC_per_cm2": 68.9, "strain_across_the_film_percent": -1.4}, "r²SCAN+rVV10_cation_planes_from_the_bottom": {"height_A": [0.0, 2.47, 4.97, 7.47], "cations'_offset_above_their_layer's_anions_A": [null, 0.35, 0.36, null], "that_offset_in_the_bulk_A": [0.29, 0.29, 0.29, 0.29], "states_at_the_Fermi_level_per_eV_and_cation": [0.15, 0.006, 0.0073, 0.16], "cations'_mean_Bader_charge_e": [2.36, 2.66, 2.66, 2.12]}, "r²SCAN+rVV10_interfaces": {"bottom": {"outermost_cations_to_the_electrode's_first_plane_A": 2.87, "that_plane's_buckling_A": 0.15, "outermost_non-metals'_heights_beyond_those_cations_A": {"O": [1.47, 1.49, 1.57, 1.61, 1.64, 1.68]}, "contacts_from_the_film_to_the_electrode": [{"pair": "O–Ta", "per_nm2": 22.7, "shortest_and_mean_A": [2.11, 2.18]}, {"pair": "Zr–Ta", "per_nm2": 11.4, "shortest_and_mean_A": [2.96, 3.36]}, {"pair": "Hf–Ta", "per_nm2": 12.6, "shortest_and_mean_A": [3.01, 3.53]}], "Bader_charge_of_the_electrode's_nearer_half_e_per_nm2": 5.11, "outermost_non-metals'_mean_Bader_charges_e": {"O": -1.35}, "search": "PET-MAD relaxed 192 structures, and DFT tried 3. In J/m² over the chosen one they had 0.03, 0.00, 0.03 in r²SCAN+rVV10, roughly, and -0.04, 0.00, 0.06 on PET-MAD."}, "top": {"outermost_cations_to_the_electrode's_first_plane_A": 2.52, "that_plane's_buckling_A": 0.41, "outermost_non-metals'_heights_beyond_those_cations_A": {"O": [0.21, 0.25, 0.49, 0.51, 0.86, 0.98]}, "contacts_from_the_film_to_the_electrode": [{"pair": "O–Ta", "per_nm2": 10.1, "shortest_and_mean_A": [2.01, 2.15]}, {"pair": "Zr–Ta", "per_nm2": 16.4, "shortest_and_mean_A": [2.88, 3.36]}, {"pair": "Hf–Ta", "per_nm2": 15.1, "shortest_and_mean_A": [2.89, 3.33]}], "Bader_charge_of_the_electrode's_nearer_half_e_per_nm2": 1.3, "outermost_non-metals'_mean_Bader_charges_e": {"O": -1.32}, "search": "PET-MAD relaxed 192 structures, and DFT tried 4. In J/m² over the chosen one they had 0.05, 0.47, 0.44, 0.00 in r²SCAN+rVV10, roughly, and -0.09, -0.09, -0.05, 0.00 on PET-MAD."}}, "r²SCAN+rVV10_structure": {"formula": "O48Hf12Zr12Ta40N30", "cell_A": [[5.245, 0.0, 0.0], [0.005, 15.105, 0.0], [1.634, 2.539, 20.96]], "only_these_atoms_are_printed": "those from 0.7 Å inside the outermost cations' planes to 3.7 Å outside", "atoms_x_y_z_A": "Ta 0.78 5.61 -2.96; Ta 3.35 4.11 -2.93; Ta 3.42 7.13 -2.89; Ta 0.85 11.63 -2.88; Ta 3.39 10.11 -2.87; Ta 0.79 8.58 -2.87; Ta 0.74 2.59 -2.86; Ta 3.45 13.11 -2.85; Ta 0.82 14.65 -2.82; Ta 3.38 1.09 -2.81; O 4.31 5.56 -1.68; O 4.40 11.51 -1.64; O 1.57 4.14 -1.61; O 4.15 2.71 -1.57; O 4.24 8.67 -1.49; O 1.54 10.01 -1.47; Hf 5.19 0.42 -0.08; Zr 2.55 2.98 -0.05; Zr 2.48 13.17 -0.05; Zr 2.54 8.23 -0.02; Hf 5.12 10.55 0.06; Hf 5.19 5.59 0.14; O 0.80 2.13 0.60; O 3.44 1.35 0.63; O 3.42 6.54 0.64; O 0.77 12.18 0.64; O 0.82 7.26 0.65; O 3.36 11.44 0.67; Hf 0.38 3.15 7.40; Hf 0.16 13.18 7.43; Zr 2.90 5.34 7.46; Zr 2.72 10.58 7.46; Hf 0.29 8.23 7.55; Zr 2.96 0.27 7.56; O 4.65 11.29 7.69; O 2.08 12.54 7.72; O 1.80 6.93 7.96; O 4.31 1.76 7.98; O 1.73 1.81 8.33; O 4.46 6.66 8.46; Ta 4.59 11.20 9.74; Ta 1.94 12.64 9.80; Ta 1.71 3.60 9.92; Ta 4.31 2.13 9.96; Ta 1.81 6.65 9.99; Ta 4.30 5.15 10.04; Ta 1.68 0.62 10.11; Ta 4.36 14.14 10.12; Ta 1.81 9.66 10.12; Ta 4.29 8.11 10.15; N 0.13 12.60 11.17"}}, "notes_on_the_results": {"doubts": ["The film is too thin to have a bulk-like middle, so no barrier or field is given, and its polarisation is rough.", "In this stack, the bottom electrode's plane 1, counted from the film, slid over the next by 1.7 Å, out of its crystal's stacking."]}, "run_times": ["r²SCAN+rVV10 relaxation of the film's bulk crystal in VASP (12 atoms): 974 s on 32 vCPUs (AMD EPYC).", "r²SCAN+rVV10, PBEsol, LDA, RPBE, TASK band edges of the film's bulk crystal in VASP (12 atoms): 110 s on 32 vCPUs (AMD EPYC).", "HSE06 band edges of the film's bulk crystal in VASP (12 atoms): 2,856 s on 32 vCPUs (AMD EPYC).", "r²SCAN+rVV10 Berry phases and PBEsol optical permittivity of the film's bulk crystal in VASP (12 atoms): 1,084 s on 32 vCPUs (AMD EPYC).", "r²SCAN+rVV10 relaxation of an electrode's bulk crystal in VASP (8 atoms): 528 s on 16 vCPUs (AMD EPYC).", "search for an interface's structure with the learned potential PET-MAD, 2 runs (142 atoms): 635 to 644 s each on 32 vCPUs (AMD EPYC, Intel Xeon).", "first relaxation of a capacitor with the learned potential PET-MAD, 7 runs (142 to 178 atoms): 25 to 48 s each on 8 vCPUs (AMD EPYC, Intel Xeon).", "r²SCAN+rVV10 relaxation of a capacitor in VASP, with steps from PET-MAD, 8 runs (142 to 178 atoms): 2,702 to 4,533 s each on 32 vCPUs (AMD EPYC).", "r²SCAN+rVV10 single point of a capacitor in VASP, with Bader charges by critic2 (142 atoms): 486 s on 32 vCPUs (Intel Xeon).", "PBEsol, LDA, RPBE single points of a capacitor in VASP (142 atoms): 864 s on 32 vCPUs (AMD EPYC).", "PBEsol single point of a capacitor in VASP (142 atoms): 541 s on 32 vCPUs (AMD EPYC).", "r²SCAN+rVV10 single point of a capacitor with spin in VASP (142 atoms): 4,185 s on 32 vCPUs (AMD EPYC).", "TASK single point of a capacitor in VASP (142 atoms): 451 s on 32 vCPUs (AMD EPYC).", "r²SCAN+rVV10 band edges and Berry phase of a crystal that repeats the film's middle in VASP (12 atoms): 109 s on 32 vCPUs (AMD EPYC)."]}